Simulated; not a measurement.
{"what": "the O 1s, In 3d, Zn 2p and Hf 4f XPS lines at a defect", "defect": "a vacancy of O", "passivant": "2 H", "place": "0.9 Å into the amorphous InGaZn₄O₇ from interface 2, amorphous InGaZn₄O₇ over amorphous HfO₂", "stack": "amorphous HfO₂ on amorphous InGaZn₄O₇", "model": "The clean cell has 263 atoms and is 11.0 × 11.0 Å in the plane. It repeats 14 Å of amorphous InGaZn₄O₇ and 12 Å of amorphous HfO₂, with no vacuum. The periodic stack has 14 Å of amorphous InGaZn₄O₇ and 12 Å of amorphous HfO₂, with two abrupt interfaces and no hydrogen. Both glasses were melted and quenched together, with walls to keep their cations from mixing, on the learned potential NEP89, and then annealed on the learned potential PET-MAD, while a restraint kept the layers from polarising along the normal. This one was chosen from 10 that r²SCAN relaxed, by their energies, gaps, built-in fields and odd coordinations. r²SCAN aged it by keeping whichever of 560 local disturbances lowered it, and relaxed its atoms and its period at a fixed area. It is one model of many possible local structures.", "method": "XPS binding energies by ΔSCF in VASP 6.6.1, with plane waves to 420 eV and PAW potentials, in the screened hybrid HSE06, the meta-GGA r²SCAN and the GGA PBEsol, each self-consistent. A binding energy is the total energy with one core electron taken from one atom, less the ground state's, with the atoms held. The valence electrons relax about the hole. The hole is spherical and has no spin, and the other core electrons are frozen, so there are no multiplets, spin–orbit splittings, satellites or widths. The structures were relaxed beforehand in our DFT code's HSE06. The runs have the one k-point (¼, ¼, ¼). The electron leaves the cell, and the hole's periodic images are removed by this study's own solution of Komsa and Pasquarello's model, with the layers' calculated optical permittivities. That leaves a lone hole at its nearest interface, with the thick layer on each side going on for ever, and with any layer of under 8.5 Å between them as it is. No layer has free carriers. The defect has the lowest form that a search found near its site, from starts that were built by rule or proposed by learned potentials. It's named as it was built, and its bonds show what it became. Only a few of the added and near atoms have a hole. Most near ones were picked for a bond to an added atom or for the largest change of their potential in our DFT code, so they aren't typical. Each charge has the spin that a search for lower electronic states found in our DFT code, and keeps it with the hole. Of the charges that stayed at the defect, those given are up to three that HSE06 has lowest as the Fermi level crosses the upper half of the gap of amorphous InGaZn₄O₇, with the one at its top, and the neutral one of a bare O vacancy. None under −4 was tried, and those over +4 only for some impurities and added protons. The defect's own images are removed by that model too, with static permittivities, and its cell is lined up with the clean stack at the far atoms. The PAW files are Ga_d, H, Hf_sv_GW, In_d, O and Zn. VASP's warning from BRMIX comes once, as a charged cell's run starts from neutral atoms' densities, and is harmless there. Where mixing didn't settle, a run went on by direct minimisation, and any error from FEXCP is that first try's.", "known_errors": "Against measurements, this study's HSE06 values (r²SCAN's at metals) were off on average by 0.32 eV (28.4%) in 55 shifts of atoms at interfaces or defects (with the right sign in 50 of the 51 of 0.3 eV or more), 0.33 eV (12.1%) in 16 shifts between layers (with the right sign in 16 of the 16 of 0.3 eV or more) and 0.42 eV (42% of a typical shift of 1 eV) in 38 lines counted from another element's or from a metal's Fermi level. Our marks are 25% with nine right signs in ten for each of the first two groups, and 0.5 eV for the third. By those, the first misses. Without GeO₂'s values, whose miss led us to change Ge's PAW file, the first group was 0.29 eV (26.6%) off, and the first misses. 49 more measured values have no calculated one. A measured peak's assignment to a bonding is itself often inferred, and some were measured on another shell, as Ga's and Ge's 3d. Of the shifts in the first two groups, O's 12 were 0.50 eV (32.1%) off; In's 2 were 0.20 eV (41%) off, too small. As a test of the frozen core, HSE06's shifts between gas molecules were set against all-electron ΔSCF in PySCF: O 1s was, on average over 15 shifts, 0.02 eV (1%) off; In 3d was, in one shift, within 0.01 eV (1%); Zn 2p was, on average over 2 shifts, 0.07 eV (5%) too small; Hf 4f was, on average over 3 shifts, 0.29 eV (21%) too large. In r²SCAN, a cell of twice the area moved six shifts in three clean stacks by up to 0.04 eV (4% of a shift of 1 eV), and a 4 × 4 mesh of k-points by up to 0.01. A shift between two layers includes this model's interface dipole. Its error can only be judged from the band offsets, which have the functional's own error too. Over this study's defects the size checks average 0.02, 0.03 and 0.07 eV at charges 0, ±1 and ±2 (about 9, 3 and 6% of the initial-state changes), though far-reaching forms have none. At ±3 and ±4, where few have one, the correction for the defect's images averages 0.4 eV (25%). No higher charge has one, so those are the least sure. ", "notes": ["With the defect in charge +4, the passivant has left the vacancy's neighbours, and bonds only to O223 and O263; 13 bonds beyond the defect's own atoms have formed or broken, so the changes include a rearrangement of the stack.", "With the defect in charge +2, Zn45 lies 1.6 Å from its own site in the clean stack; 6 bonds beyond the defect's own atoms have formed or broken, so the changes include a rearrangement of the stack.", "No value is given where the hole pulls an empty level under the filled ones, and draws electrons into it, which sudden photoemission need not do. That is so in r²SCAN and PBEsol for In18 in charge +4 and Zn45 in charge +4."], "conventions": "A shift is positive where the binding energy is higher, and counts from a layer's mean line in the clean stack: O 1s, In 3d and Zn 2p from that of the amorphous InGaZn₄O₇ and O 1s and Hf 4f from that of the amorphous HfO₂. A mean line is that of the layer's regular inner atoms, with their mean initial state and the mean screening of up to three of them. A shift's initial-state part is that of the core's Kohn–Sham level in the ground state, and its final-state part is the rest, which comes from how the hole is screened. Where both layers have an element, each atom's shift counts from the layer in which it lies. No shift between the two layers is given, since this model's interface dipole is probably far from a real stack's. Each binding energy is calculated as a difference from the same line in a gas, and put on an absolute scale by the measured O 1s at 539.9 eV in H₂O (as given in Huang, J. Chem. Theory Comput., 20, 7990, 2024) and Zn 2p₃/₂ at 1029.1 eV in Zn (as given in J. Chem. Phys., 68, 696, 1978). A shift uses no measured value. The valence edge of amorphous InGaZn₄O₇ is its bulk's, at the layer's middle in the clean stack, in each functional's own bands, and a crystal's includes spin–orbit coupling. Its distance from this cell's last filled level is our DFT code's, with r²SCAN's for PBEsol. A measurement from the Fermi level is higher by that level's height over the edge. An IAO charge is an atom's charge in our DFT code's intrinsic atomic orbitals, in HSE06, without the hole. Atoms keep their numbers in the clean stack. A depth counts from the plane that divides two layers, which an interface's own atoms can lie on either side of. Interface 1 is amorphous InGaZn₄O₇ under amorphous HfO₂. Interface 2 is amorphous InGaZn₄O₇ over amorphous HfO₂. Added atoms follow the last. A change is an atom's binding energy with the defect, less its own in the clean stack. Places in Å count from the defect's centre, with z across the layers.", "mean_lines_of_the_clean_stack": [{"line": "In 3d", "layer": "amorphous InGaZn₄O₇", "inner_atoms": 8, "of_which_a_hole_counts_in_the_mean": 3, "shift_eV": "the zero", "In 3d binding energy from the valence edge of amorphous InGaZn₄O₇, less that of gaseous InCl₃ from the vacuum, eV": {"HSE06": -11.06, "r²SCAN": -10.29, "PBEsol": -10.1}, "standard_deviation_of_their_initial_state_shifts_in_PBEsol_eV": 0.2, "slope_of_the_layer's_initial_state_shifts_along_z_in_PBEsol_eV_per_nm": -0.12, "part of the line that is screening by the other layers, in the continuum model, eV": -0.01}, {"line": "Zn 2p", "layer": "amorphous InGaZn₄O₇", "inner_atoms": 20, "of_which_a_hole_counts_in_the_mean": 3, "shift_eV": "the zero", "Zn 2p₃/₂ binding energy from the valence edge of amorphous InGaZn₄O₇, eV": {"HSE06": 1019.28, "r²SCAN": 1019.96, "PBEsol": 1020.03}, "standard_deviation_of_their_initial_state_shifts_in_PBEsol_eV": 0.21, "slope_of_the_layer's_initial_state_shifts_along_z_in_PBEsol_eV_per_nm": -0.12, "part of the line that is screening by the other layers, in the continuum model, eV": -0.01}, {"line": "O 1s", "layer": "amorphous InGaZn₄O₇", "inner_atoms": 44, "of_which_a_hole_counts_in_the_mean": 3, "shift_eV": "the zero", "O 1s binding energy from the valence edge of amorphous InGaZn₄O₇, eV": {"HSE06": 527.89, "r²SCAN": 528.72, "PBEsol": 529.04}, "standard_deviation_of_their_initial_state_shifts_in_PBEsol_eV": 0.29, "slope_of_the_layer's_initial_state_shifts_along_z_in_PBEsol_eV_per_nm": -0.12, "part of the line that is screening by the other layers, in the continuum model, eV": -0.01}, {"line": "Hf 4f", "layer": "amorphous HfO₂", "inner_atoms": 21, "of_which_a_hole_counts_in_the_mean": 3, "shift_eV": "the zero", "Hf 4f binding energy on a scale that puts the mean O 1s line of the amorphous HfO₂ at 531 eV, less that of gaseous HfF₄ from the vacuum, eV": {"HSE06": -7.97, "r²SCAN": -7.9, "PBEsol": -8.04}, "standard_deviation_of_their_initial_state_shifts_in_PBEsol_eV": 0.26, "slope_of_the_layer's_initial_state_shifts_along_z_in_PBEsol_eV_per_nm": 0.15, "part of the line that is screening by the other layers, in the continuum model, eV": 0.01}, {"line": "O 1s", "layer": "amorphous HfO₂", "inner_atoms": 39, "of_which_a_hole_counts_in_the_mean": 3, "shift_eV": "the zero", "standard_deviation_of_their_initial_state_shifts_in_PBEsol_eV": 0.27, "slope_of_the_layer's_initial_state_shifts_along_z_in_PBEsol_eV_per_nm": 0.15, "part of the line that is screening by the other layers, in the continuum model, eV": 0.01}], "the_same_atoms_in_the_clean_stack": [{"atom": "O223", "place": "2.8 Å into the amorphous InGaZn₄O₇ from interface 2", "bonds_angstrom": {"Zn41": 1.963, "Zn58": 2.008, "In13": 2.133, "Zn60": 2.166}, "iao_charge": -1.25, "O 1s shift, eV": {"HSE06": -0.63, "r²SCAN": -0.57, "PBEsol": -0.49}, "parts_of_PBEsol's_shift_eV": {"initial_state": -0.49, "final_state": 0.0}}, {"atom": "In18", "place": "1.6 Å into the amorphous InGaZn₄O₇ from interface 2", "bonds_angstrom": {"O126": 2.059, "O197": 2.067, "O257": 2.116, "O263": 2.141, "O252": 2.283}, "iao_charge": 1.07, "In 3d shift, eV": {"HSE06": -0.28, "r²SCAN": -0.26, "PBEsol": -0.2}, "parts_of_PBEsol's_shift_eV": {"initial_state": -0.22, "final_state": 0.02}}, {"atom": "Zn45", "place": "1.0 Å into the amorphous InGaZn₄O₇ from interface 2", "bonds_angstrom": {"O198": 1.94, "O257": 1.945, "O242": 2.022, "O249": 2.064}, "iao_charge": 1.5, "Zn 2p shift, eV": {"HSE06": -0.13, "r²SCAN": -0.1, "PBEsol": -0.05}, "parts_of_PBEsol's_shift_eV": {"initial_state": -0.04, "final_state": -0.01}}, {"atom": "Hf183", "place": "0.9 Å into the amorphous HfO₂ from interface 2", "bonds_angstrom": {"O120": 2.008, "O108": 2.037, "O244": 2.085, "O186": 2.115, "O133": 2.121, "O257": 2.292}, "iao_charge": 1.53, "Hf 4f shift, eV": {"HSE06": 0.04, "r²SCAN": 0.02, "PBEsol": 0.02}, "parts_of_PBEsol's_shift_eV": {"initial_state": 0.01, "final_state": 0.01}}], "with_the_defect": [{"charge": "+4", "net_spin_moment_mu_B": 0, "Fermi levels at which our DFT code's HSE06 has it lowest of the charges that stayed at the defect, in eV over the valence edge of amorphous InGaZn₄O₇ where that layer comes nearest, in a gap of 2.47 eV": [0.0, 1.31], "place": "1.0 Å into the amorphous InGaZn₄O₇ from interface 2", "new_bonds_angstrom": {"Ga3–O67": 2.04, "In18–O226": 2.14, "Zn38–O209": 2.13, "Zn41–O198": 2.03, "Zn51–O93": 2.24, "Zn59–O122": 2.27, "Zn60–O74": 1.96, "O82–Hf152": 2.59, "Hf171–O202": 2.74, "O223–H264": 0.96, "O263–H265": 0.97}, "broken_bonds_angstrom": {"Zn38–O198": 3.35, "Zn51–O226": 2.83, "Zn60–O223": 3.18, "O119–Hf171": 3.26, "Hf147–O229": 3.0, "Hf166–O207": 3.16}, "atoms_with_a_hole": [{"atom": "O223", "which": "bonded to the added H", "place": "2.5 Å into the amorphous InGaZn₄O₇ from interface 2", "bonds_angstrom": {"H264": 0.961, "Zn58": 2.1, "Zn41": 2.142, "In13": 2.278}, "iao_charge": -0.95, "O 1s shift, eV": {"HSE06": 2.18, "r²SCAN": 2.11, "PBEsol": 1.89}, "parts_of_PBEsol's_shift_eV": {"initial_state": 1.22, "final_state": 0.67}, "change_eV": {"HSE06": 2.81, "r²SCAN": 2.68, "PBEsol": 2.37}, "parts_of_PBEsol's_change_eV": {"initial_state": 1.71, "final_state": 0.66}}, {"atom": "In18", "which": "2.0 Å from the defect's centre", "place": "1.9 Å into the amorphous InGaZn₄O₇ from interface 2", "bonds_angstrom": {"O126": 2.01, "O197": 2.096, "O252": 2.128, "O226": 2.137, "O263": 2.195}, "iao_charge": 1.07, "In 3d shift, eV": {"HSE06": 0.95}, "change_eV": {"HSE06": 1.23}}, {"atom": "Zn45", "which": "3.0 Å from the defect's centre", "place": "1.2 Å into the amorphous InGaZn₄O₇ from interface 2", "bonds_angstrom": {"O198": 1.849, "O249": 1.934, "O242": 1.962}, "bond_angles_degrees": [89, 120, 142], "iao_charge": 1.48, "Zn 2p shift, eV": {"HSE06": 1.51}, "change_eV": {"HSE06": 1.64}}, {"atom": "Hf183", "which": "2.9 Å from the defect's centre", "place": "1.2 Å into the amorphous HfO₂ from interface 2", "bonds_angstrom": {"O120": 1.978, "O108": 1.987, "O186": 1.992, "O244": 2.052, "O133": 2.054}, "iao_charge": 1.45, "Hf 4f shift, eV": {"HSE06": 0.23, "r²SCAN": 0.17, "PBEsol": 0.14}, "parts_of_PBEsol's_shift_eV": {"initial_state": 0.06, "final_state": 0.08}, "change_eV": {"HSE06": 0.19, "r²SCAN": 0.15, "PBEsol": 0.12}, "parts_of_PBEsol's_change_eV": {"initial_state": 0.05, "final_state": 0.07}}], "near_atoms_angstrom": {"In18": [-1.28, 1.37, 0.83], "H265": [-0.28, 1.1, -1.75], "O197": [-2.21, -0.39, 0.17], "O263": [-1.05, 1.54, -1.35], "H264": [-0.57, -1.29, 1.9], "O223": [-0.17, -2.04, 1.45], "Zn41": [1.84, -1.4, 1.12], "Zn58": [-1.61, -2.23, -0.07], "Hf183": [1.04, -1.48, -2.21], "Zn45": [2.45, 1.65, 0.19], "O108": [1.63, 0.4, -2.48], "O244": [2.0, -2.32, -0.6], "O222": [1.33, -0.03, 2.96], "O198": [3.2, -0.01, 0.54], "O252": [-1.87, 0.65, 2.74], "Zn60": [-0.6, -0.22, 4.01], "O211": [-0.61, 1.46, -4.07], "O255": [0.54, 3.76, -2.39], "Hf151": [-1.15, 3.15, -3.1], "In13": [0.25, -3.51, 3.14], "O208": [-0.54, -2.02, 4.57]}, "PBEsol's initial-state changes of the near atoms' lines, with no hole, eV": {"In18 3d": 1.06, "O197 1s": 1.15, "O263 1s": 1.78, "O223 1s": 1.71, "Zn41 2p": 0.91, "Zn58 2p": 0.66, "Hf183 4f": 0.05, "Zn45 2p": 1.64, "O108 1s": 0.63, "O244 1s": 0.5, "O222 1s": 0.52, "O198 1s": 1.08, "O252 1s": 1.22, "Zn60 2p": 0.93, "O211 1s": 0.52, "O255 1s": 0.58, "Hf151 4f": 0.52, "In13 3d": 0.67, "O208 1s": 0.75}}, {"charge": "+2", "net_spin_moment_mu_B": 0, "Fermi levels at which our DFT code's HSE06 has it lowest of the charges that stayed at the defect, in eV over the valence edge of amorphous InGaZn₄O₇ where that layer comes nearest, in a gap of 2.47 eV": [1.31, 2.47], "place": "1.4 Å into the amorphous InGaZn₄O₇ from interface 2", "new_bonds_angstrom": {"In18–H264": 1.8, "Zn45–O108": 2.03, "Zn45–O255": 2.03, "Zn45–H264": 1.84, "Zn61–O134": 2.29, "Hf171–O202": 2.68, "Hf179–O198": 2.5, "O198–H265": 0.96}, "broken_bonds_angstrom": {"Zn45–O198": 3.61, "O108–Hf146": 3.41, "O119–Hf171": 3.18, "Hf178–O237": 2.97}, "atoms_with_a_hole": [{"atom": "O223", "which": "3.7 Å from the defect's centre", "place": "2.8 Å into the amorphous InGaZn₄O₇ from interface 2", "bonds_angstrom": {"Zn41": 1.911, "Zn58": 2.009, "In13": 2.167, "Zn60": 2.21}, "iao_charge": -1.25, "O 1s shift, eV": {"HSE06": -0.4, "r²SCAN": -0.36, "PBEsol": -0.29}, "parts_of_PBEsol's_shift_eV": {"initial_state": -0.27, "final_state": -0.02}, "change_eV": {"HSE06": 0.23, "r²SCAN": 0.22, "PBEsol": 0.2}, "parts_of_PBEsol's_change_eV": {"initial_state": 0.22, "final_state": -0.02}}, {"atom": "In18", "which": "bonded to the added H", "place": "1.8 Å into the amorphous InGaZn₄O₇ from interface 2", "bonds_angstrom": {"H264": 1.797, "O126": 2.106, "O197": 2.108, "O252": 2.168, "O263": 2.173}, "iao_charge": 0.85, "In 3d shift, eV": {"HSE06": -0.24, "r²SCAN": -0.23, "PBEsol": -0.19}, "parts_of_PBEsol's_shift_eV": {"initial_state": -0.08, "final_state": -0.11}, "change_eV": {"HSE06": 0.03, "r²SCAN": 0.03, "PBEsol": 0.01}, "parts_of_PBEsol's_change_eV": {"initial_state": 0.15, "final_state": -0.14}}, {"atom": "Zn45", "which": "bonded to the added H", "place": "0.2 Å into the amorphous InGaZn₄O₇ from interface 2", "bonds_angstrom": {"H264": 1.838, "O242": 2.012, "O108": 2.026, "O255": 2.032, "O249": 2.184}, "iao_charge": 1.53, "Zn 2p shift, eV": {"HSE06": 0.03, "r²SCAN": 0.05, "PBEsol": 0.06}, "parts_of_PBEsol's_shift_eV": {"initial_state": 0.17, "final_state": -0.11}, "change_eV": {"HSE06": 0.16, "r²SCAN": 0.16, "PBEsol": 0.1}, "parts_of_PBEsol's_change_eV": {"initial_state": 0.22, "final_state": -0.12}}, {"atom": "Hf183", "which": "3.2 Å from the defect's centre", "place": "1.0 Å into the amorphous HfO₂ from interface 2", "bonds_angstrom": {"O120": 1.976, "O108": 1.982, "O133": 2.037, "O186": 2.053, "O244": 2.113}, "iao_charge": 1.48, "Hf 4f shift, eV": {"HSE06": 0.1, "r²SCAN": 0.06, "PBEsol": 0.05}, "parts_of_PBEsol's_shift_eV": {"initial_state": 0.01, "final_state": 0.04}, "change_eV": {"HSE06": 0.07, "r²SCAN": 0.04, "PBEsol": 0.03}, "parts_of_PBEsol's_change_eV": {"initial_state": -0.01, "final_state": 0.04}}], "near_atoms_angstrom": {"H264": [-0.94, 0.66, 0.27], "H265": [1.72, -0.13, 0.27], "O108": [0.16, -0.16, -1.96], "Zn45": [-0.41, 1.63, -1.2], "Zn41": [-0.29, -2.4, 0.86], "O198": [2.57, -0.12, -0.18], "O222": [-0.17, -0.89, 2.45], "In18": [-2.73, 0.77, 0.38], "O249": [0.21, 2.93, 0.44], "O244": [0.49, -2.89, -0.83], "O242": [1.42, 2.09, -1.89], "Hf183": [-0.51, -1.96, -2.45], "Zn65": [-0.36, 0.91, 3.23], "Hf179": [2.24, 0.34, -2.61], "O223": [-2.1, -2.7, 1.4], "O197": [-3.64, -0.94, -0.45], "O263": [-3.12, 1.42, -1.66], "Ga2": [-1.3, 3.52, 1.34], "Zn42": [3.6, -1.78, -0.02], "Zn38": [3.93, 1.15, 0.7], "O126": [-2.95, 2.78, 0.97], "O120": [-2.21, -2.89, -2.06]}, "PBEsol's initial-state changes of the near atoms' lines, with no hole, eV": {"O108 1s": 0.11, "Zn45 2p": 0.22, "Zn41 2p": 0.81, "O198 1s": 1.73, "O222 1s": 0.17, "In18 3d": 0.15, "O249 1s": -0.3, "O244 1s": 0.58, "O242 1s": 0.23, "Hf183 4f": -0.01, "Zn65 2p": 0.24, "Hf179 4f": 0.61, "O197 1s": 0.22, "O263 1s": 0.16, "Ga2 2p": 0.03, "Zn42 2p": 0.48, "Zn38 2p": 0.51, "O126 1s": 0.13, "O120 1s": 0.38}}], "agreement_of_the_functionals_on_the_changes": {"margin": 0.1, "all methods": {"on_each_atom's_sign": {"agree": 3, "disagree": 0, "too_close_to_tell": 3}, "on_each_pair's_order": {"agree": 8, "disagree": 0, "too_close_to_tell": 7}}, "r²SCAN against HSE06": {"on_each_atom's_sign": {"agree": 4, "disagree": 0, "too_close_to_tell": 2}, "on_each_pair's_order": {"agree": 10, "disagree": 0, "too_close_to_tell": 5}, "mean_difference": -0.035, "mean_absolute_difference_as_percent_of_the_mean_size": 6.0, "mean_absolute_difference_in_changes_between_atoms_as_percent_of_their_mean_size": 5.5}, "PBEsol against HSE06": {"on_each_atom's_sign": {"agree": 3, "disagree": 0, "too_close_to_tell": 3}, "on_each_pair's_order": {"agree": 8, "disagree": 0, "too_close_to_tell": 7}, "mean_difference": -0.11, "mean_absolute_difference_as_percent_of_the_mean_size": 18.9, "mean_absolute_difference_in_changes_between_atoms_as_percent_of_their_mean_size": 15.5}}, "median minutes for one hole on 32 CPUs, with each functional starting from the last one's orbitals": {"PBEsol": 7.7, "r²SCAN": 8.0, "HSE06": 75.8}, "run_times": ["single points of the ground state in VASP, in PBEsol, then r²SCAN, then HSE06, 3 runs (263 to 264 atoms): 5,970 to 7,777 s each on 32 vCPUs (AMD EPYC, Intel Xeon).", "single points with a core hole in VASP, in PBEsol, then r²SCAN, then HSE06, 27 runs (263 to 264 atoms): 3,992 to 9,930 s each on 32 vCPUs (AMD EPYC, Intel Xeon).", "single points with a core hole and no empty bands in VASP, from PBEsol's ground state, in PBEsol, then r²SCAN, 2 runs (264 atoms): 872 to 1,674 s each on 32 vCPUs (AMD EPYC)."]}